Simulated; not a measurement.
{"formula": "Hf4PtAg", "space_group": "P4/mmm", "property": "electric field gradients and quadrupole couplings", "method": {"name": "r²SCAN", "program": "dft", "known_error": "These runs use's own PAW data, which differ from the ground state's."}, "notes": ["The gradients are for atoms at rest. Vzz is the tensor's principal value of largest size. A coupling is the size of eQVzz/h, for the isotope's tabulated quadrupole moment Q (Stone, IAEA, INDC(NDS)-0833, 2021). A site's number counts its element's sites in the structure's order.", "Spin–orbit coupling is left out, which can move the gradients at and beside Hf and Pt. In our tests it moved some heavy elements' by next to nothing, and Bi's in Bi₂Se₃ by over half.", "We haven't compared a gradient at Pt with measurement, so the known error doesn't cover it."], "caution": "Some of these results are doubtful; see the notes after them.", "structure": {"cell": {"a": 3.271, "c": 11.165}, "sites": [["Hf", "2g", 0, 0, 0.3295], ["Hf", "2h", 0.5, 0.5, 0.1508], ["Pt", "1a", 0, 0, 0], ["Ag", "1d", 0.5, 0.5, 0.5]], "relaxed_in": "r²SCAN", "starting_structure": "a calculated one, made by putting other elements into a structure from the Materials Project or the Crystallography Open Database and relaxing it with the learned potential PET-OMat"}, "values": {"sites": {"Hf1": {"Vzz_1e21_V_per_m2": 8.31, "asymmetry": 0.0, "isotope": "177Hf", "quadrupole_coupling_size_MHz": 677, "highest_NQR_line_MHz": 145}, "Hf2": {"Vzz_1e21_V_per_m2": 5.04, "asymmetry": 0.0, "isotope": "177Hf", "quadrupole_coupling_size_MHz": 411, "highest_NQR_line_MHz": 88.0}, "Pt": {"Vzz_1e21_V_per_m2": -22.2, "asymmetry": 0.0, "Vzz_axis": "along c"}, "Ag": {"Vzz_1e21_V_per_m2": -6.56, "asymmetry": 0.0}}}, "ground_state": {"method": "r²SCAN", "program": "dft", "energy_above_hull_meV_per_atom": 30, "magnetic_order": "none"}, "notes_on_the_results": {"notes": ["By Löwdin's projections in the DFT code, Pt's d orbitals hold 8.92 electrons, and dxy + dx²−y² − (dxz + dyz)/2 − dz² is +0.05, with z along the axis of Vzz. These counts move charge from anions to cations, so they compare only between sites with like neighbours, and to about 0.03 electron. A positive imbalance makes Vzz more positive, but uneven p orbitals, which aren't counted, often outweigh it.", "The gradient at Pt is what is left of large parts that cancel.", "At Hf1, Hf2 and Ag, a coarser mesh of k-points may change the gradient by up to a quarter, or by 0.04 × 10²¹ V/m² where it is small."]}, "run_times": {"this_property": ["r²SCAN single point with electric field gradients (6 atoms, 3,240 k-points): 2.7 min on 4 vCPUs (Intel Xeon).", "r²SCAN single point with electric field gradients on a coarser k-mesh as a check (6 atoms, 1,536 k-points): 71 s on 4 vCPUs (Intel Xeon).", "r²SCAN single point (6 atoms, 726 k-points): 25 s on 4 vCPUs (AMD EPYC).", "Together these used 17 vCPU-minutes."]}}